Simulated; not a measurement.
{"formula": "Sr2CuGaO3S", "space_group": "P4/nmm", "property": "point defect", "of": {"defect": "N on O's site", "site": ["O", "4f", 0.75, 0.25, 0.2884]}, "method": {"name": "HSE06 supercell at one k-point, with the atoms held where r²SCAN left them after a search in PBEsol, and corrected for its size", "program": "VASP 6.6.1, with our DFT code for the band gap and the permittivities, and pydefect 0.10.1 for the correction", "known_error": "Only two deep acceptors' levels were checked, which were 0.06 and 0.13 eV deeper than measured; it binds localised holes less deeply than our study in r²SCAN, by up to 2 eV in the widest gaps."}, "notes": ["Charges from +1 to −1 were calculated, in a supercell of 128 atoms whose images lie 10.9 Å apart. There, at one mean-value k-point, away from Γ, VASP relaxed eleven defect structures with PBEsol, and then, with r²SCAN, the best at each charge that the defect held. A relaxation stops, often at its first step in the second functional, once it is predicted to gain under 4 meV more in the first or 8 meV in the second, and that gain is counted. One that runs out of steps may have up to 50 meV left. The size correction (after Kumagai and Oba) uses a static permittivity of 13.2 to 16.0 by axis. Of two sites it is on the one that is lowest at a charge of −1, by 0.11 eV in PBEsol. Its other charges were started only there, and on another site its levels may differ.", "Only the nearest neighbours are listed, so longer bonds may be left out.", "The remaining notes are on the crystal's structure and ground state.", "r²SCAN puts Cu's and Ag's filled d levels too high, so such a compound's gap is typically 0.8 to 1.5 eV too narrow, and can close."], "structure": {"origin_choice": 2, "cell": {"a": 3.858, "c": 15.749}, "sites": [["Sr", "2c", 0.25, 0.25, 0.1843], ["Sr", "2c", 0.25, 0.25, 0.4133], ["Cu", "2a", 0.75, 0.25, 0], ["Ga", "2c", 0.25, 0.25, 0.6884], ["O", "2c", 0.25, 0.25, 0.5693], ["O", "4f", 0.75, 0.25, 0.2884], ["S", "2c", 0.25, 0.25, 0.9099]], "relaxed_in": "r²SCAN", "starting_structure": "a calculated one from the Materials Project"}, "values": {"host_band_gap_eV": 2.06, "stable_charges": [0, -1], "further_charges_may_be_stable": true, "transition_levels": [{"charges": "0/-1", "above_valence_band_eV": 0.41, "below_conduction_band_eV": 1.65}]}, "ground_state": {"method": "r²SCAN", "program": "our DFT code", "energy_above_hull_meV_per_atom": 15, "magnetic_order": "none"}, "notes_on_the_results": {"notes": ["VASP then ran HSE06 on two of the defect's structures and on the perfect cell, with the atoms held. Those are the states that were stable in r²SCAN or might become so, and the hybrid hasn't tested any other charge. The valence-band top is the perfect cell's highest level, moved by r²SCAN's step from its k-point to the true top, and the gap of 2.1 eV is HSE06's by our DFT code.", "As the Fermi level rises through the gap, the defect's charge goes from 0 to −1. (0/−1) lies 0.41 eV above the valence-band top and 1.65 eV below the conduction-band bottom. No positive state was found to be stable in the gap (but no starting structure put a second hole into the first one's distortion).", "Counting from the valence-band top, the study from r²SCAN's energies, in the same gap, has (0/−1) at 0.53 eV. That study's energy at a charge of 0 isn't plain r²SCAN's, whose self-interaction tends to spread a carrier. The trapped hole's energy is taken from its orbital, as calculated in the same structure without that carrier.", "At a charge of −1, it has 2 Ga at 1.89 Å and 4 Sr at 2.50 to 2.73 Å, where O had 2 Ga at 1.96 Å and 4 Sr at 2.53 to 2.76 Å. At a charge of 0, with one unpaired electron and 74% of the atoms' spin on one N, it has 2 Ga at 1.96 Å and 4 Sr at 2.57 to 2.81 Å, where O had 2 Ga at 1.96 Å and 4 Sr at 2.53 to 2.76 Å.", "With self-interaction taken out, the study in r²SCAN traps a hole 0.53 eV from the valence-band top, at a charge of 0. Methods can differ by half an eV or more on such a carrier, even on one structure."]}, "run_times": {"this_property": ["Our DFT code, r²SCAN single point (16 atoms, 36 k-points): 10 s on 4 vCPUs (AMD EPYC).", "Our DFT code, HSE06 single point (16 atoms, 98 k-points): 77 s on 16 vCPUs (AMD EPYC).", "Our DFT code, r²SCAN single point with band energies (16 atoms, 98 k-points, bands at 4 k-points): 14 s on 4 vCPUs (AMD EPYC).", "Our DFT code, r²SCAN DFPT Γ-point phonons, permittivity and Born charges with their ground state (16 atoms, 98 k-points, further k-points of its own for the field's response): 64 s on 16 vCPUs (AMD EPYC).", "pydefect, finite-size charge corrections, 16 runs: 2 to 7 s each on 4 vCPUs, summing to 48 s.", "Its runs, timed or not, include those on the perfect crystal, and the semilocal search for the defect's structures."]}}